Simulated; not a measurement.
{"formula": "Na2Sc2VO6", "space_group": "C2/m", "property": "refractive index and optical absorption", "method": {"name": "r²SCAN+U by independent particles, moved to HSE06's gap, without excitons, local fields, phonons or spin–orbit coupling", "program": "dft", "known_error": "We have no test on magnets, and in our tests on 54 other crystals with direct gaps over 1.2 eV, it missed the refractive index measured below the gap by 3% on average."}, "notes": ["The onsets share the error of HSE06's gap. In our tests on seven magnetic oxides of Ti or V, HSE06's gap was 0.9 to 2.2 eV wider than the measured one.", "Coordinates of k are in the reciprocal axes of the conventional cell.", "The remaining notes are on the crystal's structure and ground state.", "r²SCAN+U can choose the wrong magnetic order, or give one to a crystal that really has none.", "A U can give moments to a compound with one d electron that really has none, as it does the metal SrVO₃, and VO₂, whose ions really pair."], "caution": "Some of these results are doubtful; see the notes after them.", "values": {"refractive_index_at_long_wavelengths": 1.9, "electronic_permittivity": 3.63, "refractive_index_at_589_nm": 1.95, "refractive_index_at_589_nm_by_polarisation": {"at 27° from c": 1.81, "along b": 1.98, "at 10° from a": 2.05}, "birefringence_at_long_wavelengths": 0.215, "birefringence_at_589_nm": 0.24, "abbe_number": 27, "onset_of_direct_absorption_at_1_per_μm_eV": 3.17, "onset_above_band_gap_eV": 0.1, "onset_of_direct_absorption_at_10_per_μm_eV": 4.76, "direct_absorption_at_589_nm_per_μm": 0, "efficiency_of_an_ideal_solar_cell_0.5_μm_thick_by_direct_absorption_percent": 1.6}, "structure": {"cell": {"a": 5.324, "b": 9.231, "c": 5.712, "beta": 106.64}, "sites": [["Na", "4g", 0, 0.1653, 0], ["Sc", "4h", 0, 0.3324, 0.5], ["V", "2c", 0, 0, 0.5], ["O", "4i", 0.239, 0, 0.3149], ["O", "8j", 0.217, 0.1629, 0.6937]], "relaxed_in": "r²SCAN+U (U = 1 eV on V)", "starting_structure": "a calculated one from the Alexandria database"}, "ground_state": {"method": "r²SCAN+U", "program": "dft", "energy_above_hull_meV_per_atom": 81, "magnetic_order": "ferromagnetic", "kind_of_order_is_decided_in_this_method": false}, "notes_on_the_results": {"notes": ["Every transition is moved up by 1.67 eV, which makes the least direct gap 3.12 eV, as in HSE06. The band gap in HSE06 is 3.07 eV, and without phonons nothing is absorbed between the two.", "The transition across r²SCAN+U's least direct gap, at a point near k = (0.24, 1, 0.39), is forbidden or nearly so: its Kane energy 2|p|²/m is under 0.01 eV. No transition at that point up to 3.0 eV higher has a mean Kane energy of 1 eV.", "Some polarisation reaches 1 per μm at 3.15 eV, but from 3.46 to 4.64 eV none does, and only at 4.68 eV do they all. The first polarisation lies along b and the last at 29° from c, 90° apart. In between, the strongest absorption falls back to 0.00 per μm, at 3.62 eV.", "Up to 10 eV, the mean ε₂, smoothed by 0.1 eV, has 6 peaks, of which the lowest in energy and the most prominent are 0.32 at 3.3 eV, 2.2 at 6.0 eV, 5.0 at 7.9 eV and 4.5 at 9.6 eV.", "Sunlight (AM1.5G) offers 1.5 mA/cm² above the band gap of 3.07 eV, of which a film 500 nm thick on a mirror, with no reflection at its front, absorbs 0.6 by direct transitions. With only the radiative loss of a perfect absorber with that gap, a film's efficiency would be 1.6%. That is as uncertain as the absorption near the edge.", "The shift exceeds the gap that it corrects, so the strength of the absorption near the edge is uncertain. Where that absorption is strong, the index is uncertain too, even at long wavelengths. In a magnet one shift for all transitions is crude, and those within an ion's own shell, which colour many such crystals, are missing.", "A weaker band lies below the main absorption, and the onset at 1 per μm may be either's.", "The remaining notes are on the crystal's structure and ground state.", "The magnetic order is undecided, since the lowest states are too close to rank with confidence.", "The gap depends on the order: in r²SCAN+U and on the same k-points, another state, with opposed spins and no net moment, has a gap that is 0.08 eV wider."]}, "run_times": {"this_property": ["HSE06 single point with band energies (11 atoms, 4×4×4 k-mesh, bands at 2 k-points, spin-polarised): 26 s on 16 vCPUs (AMD EPYC).", "r²SCAN+U single point with independent-particle optics (11 atoms, 294 k-points, 91 bands, k·p interpolation between the k-points, spin-polarised): 35 s on 16 vCPUs (AMD EPYC).", "r²SCAN+U single point with independent-particle optics (11 atoms, 294 k-points, 1 k-point for the optics, 30 empty bands, spin-polarised): 36 s on 16 vCPUs (Intel Xeon).", "Together these used 26 vCPU-minutes."]}}